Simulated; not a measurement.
{"formula": "Fe3Pd6Al", "space_group": "P2_1/m", "property": "plasma frequency and Fermi velocity", "method": {"name": "r²SCAN", "program": "The DFT code and BoltzTraP2 26.3.1", "known_error": "In our tests on 28 metals, its plasma frequencies missed the measured ones by 13% in the median and were mostly too high, most of all in the magnets Fe and FeSn, at 1.7 and 2.6 times the measured."}, "notes": ["BoltzTraP2 interpolated the bands from 3944 irreducible k-points. The sums over the Fermi surface are at 300 K, without spin–orbit coupling. The plasma frequency is Drude's, unscreened. All electrons are taken to have one mean free path λ, which isn't calculated. Correlations that make electrons heavier are left out.", "These are the figures of the magnetic order that is given, and can change much with that order.", "The remaining notes are on the crystal's structure and ground state.", "r²SCAN puts the magnetic metals Cr, Fe and Co too low in energy beside many of their compounds, so one that has been made can seem unstable, most of all where that element is among its competing phases.", "r²SCAN can give a metal moments that are too large, or that the real one lacks, and can choose the wrong order."], "values": {"plasma_frequency_eV": 4.2, "rms_fermi_velocity_1e5_m_per_s": 4.71, "resistivity_times_mean_free_path_1e-16_ohm_m2": 17.1, "lowest_plasma_frequency_eV": 3.47, "highest_plasma_frequency_eV": 4.59, "resistivity_times_mean_free_path_along_best_axis_1e-16_ohm_m2": 14.3, "resistivity_times_mean_free_path_along_worst_axis_1e-16_ohm_m2": 25.7, "spin_polarisation_of_current_percent": 70}, "structure": {"cell": {"a": 8.364, "b": 3.884, "c": 8.721, "beta": 93.89}, "sites": [["Fe", "2e", 0.0611, 0.25, 0.393], ["Fe", "2e", 0.2493, 0.25, -0.0018], ["Fe", "2e", 0.8412, 0.25, 0.8008], ["Pd", "2e", 0.1267, 0.25, 0.6901], ["Pd", "2e", 0.3634, 0.25, 0.3103], ["Pd", "2e", 0.5562, 0.25, 0.8981], ["Pd", "2e", 0.6615, 0.25, 0.1945], ["Pd", "2e", 0.7445, 0.25, 0.501], ["Pd", "2e", 0.962, 0.25, 0.1002], ["Al", "2e", 0.4347, 0.25, 0.6167]], "relaxed_in": "r²SCAN", "starting_structure": "a calculated one from the Alexandria database"}, "ground_state": {"method": "r²SCAN", "program": "dft", "energy_above_hull_meV_per_atom": 41, "magnetic_order": "ferromagnetic"}, "notes_on_the_results": {"notes": ["The plasma frequency is 4.59 eV at 16° from the normal to the bc plane, 4.46 along b and 3.47 at 16° from c, with a root mean square of 4.20.", "The resistivity times λ is 14.3 × 10⁻¹⁶ Ω m² along b, 15.0 at 14° from the normal to the bc plane and 25.7 at 14° from c, with a harmonic mean of 17.1.", "The mean plasma frequency is 3.88 eV for the majority spin and 1.62 eV for the minority spin, which add in squares. In these sums the two spins have 0.12 and 0.31 states per eV and atom, with root-mean-square velocities of 8.23 and 2.14 × 10⁵ m/s. With one relaxation time, the current's spin polarisation is 70%, in favour of the majority spin."]}, "run_times": {"this_property": ["r²SCAN single point with band energies, 39 runs (20 atoms, 336 k-points, spin-polarised): from 59 s (bands at 160 k-points) to 3.5 min (bands at 207 k-points) on 16 vCPUs, summing to 84 min.", "BoltzTraP2, band interpolation and Boltzmann transport, 4 runs (20 atoms, 22 bands): from 11 s (82 irreducible k-points) to 27 s (1,464 irreducible k-points) on 4 vCPUs (Intel Xeon), summing to 74 s.", "BoltzTraP2, band interpolation and Boltzmann transport (20 atoms, 22 bands, 3,944 irreducible k-points): 56 s on 32 vCPUs (Intel Xeon).", "Together these used 23 vCPU-hours."]}}